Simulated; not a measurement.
{"formula": "Ba3InPu2O9", "space_group": "P-3m1", "property": "band gap", "method": {"name": "HSE06, without phonons or spin–orbit coupling", "program": "dft", "known_error": "We have no test on such magnets, and in our tests on four magnetic dioxides of actinides HSE06 missed the measured gap by 0.3 eV on average."}, "notes": ["The least direct gap is taken within one spin.", "HSE06 with spin–orbit coupling isn't set up here for magnets.", "Spin–orbit coupling, which is left out, splits a partly filled f shell, and may change this gap markedly.", "The remaining notes are on the crystal's structure and ground state.", "A partly filled 5f shell has several states in r²SCAN, and a calculation can end in one that is up to 0.1 eV per atom above the lowest, with another gap and another ranking of the magnetic orders.", "r²SCAN can give a metal moments that are too large, or that the real one lacks, and can choose the wrong order."], "caution": "Some of these results are doubtful; see the notes after them.", "values": {"band_gap_eV": 1.41, "gap_type": "indirect", "valence_top_at": "Γ", "conduction_bottom_at": "L", "least_direct_gap_eV": 1.47, "least_direct_gap_at": "M", "band_gap_with_spin_orbit_eV": null}, "structure": {"cell": {"a": 6.093, "c": 7.503}, "sites": [["Ba", "1a", 0, 0, 0], ["Ba", "2d", "1/3", "2/3", 0.3445], ["In", "1b", 0, 0, 0.5], ["Pu", "2d", "1/3", "2/3", 0.8284], ["O", "3e", 0.5, 0, 0], ["O", "6i", 0.1671, 0.8329, 0.6661]], "relaxed_in": "r²SCAN", "starting_structure": "a calculated one from the Alexandria database"}, "ground_state": {"method": "r²SCAN", "program": "dft", "energy_above_hull_meV_per_atom": 25, "band_gap_eV": 0.0, "band_gap_with_spin_orbit_eV": 0.0, "magnetic_order": "ferromagnetic", "kind_of_order_is_decided_in_this_method": false}, "notes_on_the_results": {"notes": ["Both edges belong to the majority spin.", "HSE06's state is the lower of two that were found with the d or f orbitals filled differently, by 15 meV per atom.", "The structure was relaxed as a metal's, since r²SCAN leaves it no gap.", "The remaining notes are on the crystal's structure and ground state.", "The ground state's moments on plutonium are the spins alone, without the orbital moments that spin–orbit coupling brings. The real moments on plutonium, and their order, may be quite different, or they may vanish.", "The magnetic order is undecided, since the lowest states are too close to rank with confidence.", "A distortion to a lower symmetry strains the crystal by up to 0.2% and shifts atoms by up to 0.05 Å, which is averaged out in the structure that is given.", "r²SCAN puts the filled 5f levels of plutonium too high and the empty ones too low, which can close a gap, and then makes its magnetic order unreliable. Such salts are usually insulators, so the real crystal may well have a gap."]}, "run_times": {"this_property": ["HSE06 single point with band energies, 2 runs (15 atoms, 75 k-points, bands at 13 k-points, spin-polarised): 19 to 22 min each on 16 vCPUs.", "PBEsol+U single point, 2 runs (15 atoms, 16 k-points, spin-polarised): 24 to 25 s each on 4 vCPUs (Intel Xeon).", "PBEsol+U search for the lowest filling of the orbitals (15 atoms, 16 k-points, spin-polarised, light settings): 6.5 min on 4 vCPUs (Intel Xeon).", "Together these used 11 vCPU-hours."]}}